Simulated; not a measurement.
{"formula": "Ti3IrGa2", "space_group": "P4/mmm", "property": "magnetic ground state among collinear orders", "method": {"name": "r²SCAN", "program": "dft", "known_error": "On metals with no moment on V to Ni or in an f shell in our tests, it told rightly whether a magnet has a net moment or is an antiferromagnet in 4 of 7, gave moments to 7 of 18 that have no magnetic order, and made weak magnets' moments several times too large. Its competing phases and elements may have used any of our builds. Put on one zero, their energies agreed within 0.13 meV per atom in nine of ten, but about one magnetic run in fifty ended in another state."}, "notes": ["The moments are spins alone, and a site's is that within a sphere whose radius is about 0.4 of its atom's shortest bond.", "A label such as Ti1 counts that element's sites, in the structure's order.", "The values with spin–orbit coupling rest on a further run, with no atom moved and the spins started along c. All the others leave it out.", "The polarisation is averaged over about 0.1 eV."], "caution": "Some of these results are doubtful; see the notes after them.", "values": {"magnetic_order": "ferrimagnetic", "kind_of_order_is_decided_in_this_method": false, "net_moment_μB_per_formula_unit": 0.11, "magnetisation_T": 0.014, "site_moments_μB": {"Ti1": 0.5, "Ti2": -0.22}, "spin_polarisation_at_fermi_level_percent": 3, "with_spin_orbit": {"sizes_of_spin_moments_μB": {"Ti": {"from": 0.2, "to": 0.61}}, "net_spin_moment_μB_per_formula_unit": 0.38}, "without_it_on_the_same_k_points": {"sizes_of_spin_moments_μB": {"Ti": {"from": 0.19, "to": 0.61}}, "net_spin_moment_μB_per_formula_unit": 0.38}, "list_of_orders": [{"order": "the ground state's order (spins opposed in all of the Ti1–Ti2 pairs at 2.83 Å and none of the Ti1–Ti1 pairs at 3.31 Å)", "energy_meV_per_magnetic_atom": 0}, {"order": "spins opposed in all of the Ti1–Ti2 pairs at 2.83 Å and all of the Ti1–Ti1 pairs at 3.31 Å", "energy_meV_per_magnetic_atom": 1.3}, {"order": "another order (0.4 μB on only 1/3 of the Ti)", "energy_meV_per_magnetic_atom": 4.2}]}, "structure": {"cell": {"a": 3.314, "c": 8.406}, "sites": [["Ti", "1a", 0, 0, 0], ["Ti", "2g", 0, 0, 0.3365], ["Ir", "1d", 0.5, 0.5, 0.5], ["Ga", "2h", 0.5, 0.5, 0.1734]], "relaxed_in": "r²SCAN", "starting_structure": "a calculated one from the Alexandria database"}, "ground_state": {"method": "r²SCAN", "program": "dft", "energy_above_hull_meV_per_atom": 106}, "notes_on_the_results": {"notes": ["Another order lies about as low in the rougher runs, and the net moment is small, so the kind of order isn't decided.", "By their coarse meshes of k-points, the list's energies can be several meV off.", "The sites' moments are largely cancelled by an opposed spin that is spread over the other atoms and between them. DFT often gives a metal weak moments that the real one lacks, so this one's may not be real.", "No state is clearly lower than this one, of those found from 14 collinear starts. The list's distances and energies, per magnetic atom, are from rougher runs with fewer k-points, on the structure relaxed from parallel spins. Some spins of a parallel start turned over by themselves, so there is no relaxed parallel state to compare with. The list leaves out the state without moments, which lies at +7.5. The atoms that count as magnetic here are 1/3 of the Ti.", "Its states at the Fermi level have no value with spin–orbit coupling, since the ground state and the further runs with it and without it don't all have the same net moment, which may or may not be the coupling's doing."]}}